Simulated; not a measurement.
{"formula": "KTh2V3O12", "space_group": "C2/c", "property": "large polarons", "method": {"name": "r²SCAN, by Fröhlich's model and Feynman's solution of it, from the band masses, the Born charges and the vibrations at Γ", "program": "dft", "known_error": "In our tests on six simple semiconductors and halides, the electrons' coupling lay within 20% of the value that follows from measurements in five (listed by Devreese, arXiv:cond-mat/0004497) and was half of it in CuCl (whose measured phonon we took from memory), and holes, edges of d or f bands and compounds of Pb, Bi or Po weren't tested."}, "notes": ["Spin–orbit coupling is left out. Where an edge is made of the levels of Th, other than s levels, it can change that carrier's mass severalfold, and the other values change with the mass.", "Masses are in electron masses, at the polar phonons' energy from each band edge, and α is the Fröhlich coupling. The model leaves out short-range forces, which can trap a carrier whatever its α.", "Here k is in the reciprocal vectors of the cell that is given.", "The remaining notes are on the crystal's structure and ground state.", "In a chromate or an alkali metal's vanadate, the gap in r²SCAN can be too wide, as four were by 15 to 23% in our tests."], "caution": "Some of these results are doubtful; see the notes after them.", "structure": {"cell": {"a": 18.538, "b": 7.121, "c": 8.12, "beta": 101.02}, "sites": [["K", "4e", 0, 0.118, 0.25], ["Th", "8f", 0.1537, 0.4074, 0.0356], ["V", "4e", 0, 0.6096, 0.25], ["V", "8f", 0.1894, 0.0821, 0.6843], ["O", "8f", 0.0313, 0.2636, 0.9253], ["O", "8f", 0.076, 0.4725, 0.2454], ["O", "8f", 0.1391, 0.1168, 0.1662], ["O", "8f", 0.1497, 0.2621, 0.5628], ["O", "8f", 0.2039, 0.1498, 0.8906], ["O", "8f", 0.2195, 0.4624, 0.324]], "relaxed_in": "r²SCAN", "starting_structure": "a calculated one from the Materials Project"}, "values": {"electron_frohlich_coupling": null, "electron_polaron_binding_meV": null, "electron_polaron_mass_m_e": null, "hole_frohlich_coupling": null, "hole_polaron_binding_meV": null, "hole_polaron_mass_m_e": null, "mean_longitudinal_polar_phonon_meV": null}, "ground_state": {"method": "r²SCAN", "program": "dft", "energy_above_hull_meV_per_atom": 0, "magnetic_order": "none"}, "notes_on_the_results": {"notes": ["A polar vibration is so soft that the coupling depends on small errors in the forces. The lowest polar one lies at 20 cm⁻¹, and its kinetic energy is 94% K. Adding (2.5 meV)² to the square of each vibration's energy changes the coupling by more than our limit of 8%.", "ε∞ is 4.00 and ε₀ is too large to be sure of, and 1/ε∞ − 1/ε₀, as a mean over directions, is 0.198. The longitudinal polar modes that screen most lie between 20 and 118 meV. One mean stands for them only roughly. Of all this, only ε∞ counts as a value.", "Electrons, at the zone-boundary point k = (1, 0, 0): the conductivity mass is 4.9, and α uses ⟨√m⟩² = 7.2. Summed over the polar modes, α is 10.36, and with a mean phonon of 44 meV the length √(ħ/2mω) is 3.5 Å. The polaron is bound by 628 meV, and its mass is 3100. With the band's anisotropy, the coupling is taken to add to the polaron's mass as α = 14.27 would in a round band. By direction and band, the masses run from about 2.3 to 17 or more, so one mass stands for them only roughly. The polaron's binding and mass are unsure, since so strongly coupled a carrier may well trap itself and hop, which a large polaron's model doesn't describe. None of these numbers for the electrons counts as a value, since they rest on that soft vibration, and since in r²SCAN another valley at a point near k = (0, 0.33, 0), or a flat stretch of the band, lies within 0.05 eV of their edge, and the model leaves that out.", "Holes, at Γ: the conductivity mass is 2.8, and α uses ⟨√m⟩² = 2.9. Summed over the polar modes, α is 6.99, and with a mean phonon of 42 meV the length √(ħ/2mω) is 5.6 Å. The polaron is bound by 337 meV, and its mass is 45. The polaron's binding and mass are unsure, since so strongly coupled a carrier may well trap itself and hop, which a large polaron's model doesn't describe. None of these numbers for the holes counts as a value, since they rest on that soft vibration, and since in r²SCAN another valley at a point near k = (0, 0.46, 0), or a flat stretch of the band, lies within 0.05 eV of their edge, and the model leaves that out.", "The lowest vibration at Γ, at 20 cm⁻¹, is too near zero to tell whether the crystal would distort."]}, "run_times": {"this_property": ["r²SCAN DFPT Γ-point phonons, permittivity and Born charges with their ground state (36 atoms, 24 k-points, further k-points of its own for the field's response): 79 s on 16 vCPUs (AMD EPYC).", "r²SCAN single point with band energies, 6 runs (36 atoms, 24 k-points): from 8 s (bands at 17 k-points) to 66 s (bands at 105 k-points) on 16 vCPUs, summing to 3.5 min.", "r²SCAN single point with band energies (36 atoms, 24 k-points, bands at 1 k-point): 53 s on 4 vCPUs (Intel Xeon).", "Together these used 81 vCPU-minutes."]}}